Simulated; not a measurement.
{"formula": "AcPtAl2Ge", "space_group": "I4mm", "property": "relaxed structure and formation energy", "method": {"name": "r²SCAN", "program": "dft", "known_error": "On alloys and other crystals with few anions or none in our tests, it missed measured formation enthalpies by 0.05 eV per atom and volumes by 1.5% on average."}, "notes": ["A learned potential took the relaxation's first steps, and DFT finished it. No distortion of lower symmetry was looked for, except any that an order of spins or orbitals brings, so the crystal may be unstable against one.", "The values with spin–orbit coupling rest on a further run, with no atom moved. All the others leave it out.", "The hull is built from a list of measured and predicted phases of these elements, in the same method. Most of those were relaxed by a learned potential and then loosely by DFT, which in a few left the potential's cell as it was.", "In our tests the cohesive energies of 22 transition metals missed by 0.4 eV per atom on average, and a compound carries its elements' errors in proportion.", "The states at the Fermi level are averaged over about 0.1 eV.", "The formation energy is relative to fcc Ac, fcc Pt, fcc Al and diamond Ge.", "Our list of phases has no other structure of this formula, so none was compared.", "Actinium has no stable isotope, so this crystal is radioactive."], "values": {"formation_energy_eV_per_atom": -0.988, "energy_above_hull_meV_per_atom": 0, "cohesive_energy_eV_per_atom": 5.04, "band_gap_eV": 0.0, "states_at_fermi_level_per_eV_per_atom": 0.26, "unenhanced_sommerfeld_coefficient_mJ_per_K2_per_mol_of_atoms": 0.61, "density_g_per_cm3": 8.68, "volume_Å3_per_atom": 20.99, "magnetic_order": "none", "formation_energy_with_spin_orbit_eV_per_atom": -0.983, "band_gap_with_spin_orbit_eV": 0.0, "states_at_fermi_level_with_spin_orbit_per_eV_per_atom": 0.27, "dimensions_of_bonding": 3, "is_polar": true, "nearest_neighbours_Å": {"Pt–Al": 2.48, "Pt–Ge": 2.57, "Ac–Ge": 3.24}, "neighbours": {"Ac": "4 Ge at 3.24 Å, 8 Al (4 at 3.44 and 4 at 3.56 Å) and 4 Pt at 3.51 Å", "Pt": "4 Al at 2.48 Å, 1 Ge at 2.57 Å and 4 Ac at 3.51 Å", "Al": "2 Pt at 2.48 Å (124° apart), 2 Ge at 2.79 Å, 4 Al at 3.10 Å and 4 Ac (2 at 3.44 and 2 at 3.56 Å) [distorted cuboctahedron]", "Ge": "1 Pt at 2.57 Å, 4 Al at 2.79 Å and 4 Ac at 3.24 Å"}, "lowest_mixture_of_other_formulas": [{"formula": "AcPt2Al4", "space_group": "Pnma", "share_of_atoms": 0.329, "formation_energy_eV_per_atom": -1.027, "structure_is_from": "Alexandria"}, {"formula": "Ac2Pt9Al16", "space_group": "Immm", "share_of_atoms": 0.318, "formation_energy_eV_per_atom": -1.055, "structure_is_by_analogy": true}, {"formula": "Ac3Ge5", "space_group": "Fdd2", "share_of_atoms": 0.282, "formation_energy_eV_per_atom": -0.778, "structure_is_by_analogy": true}, {"formula": "AcAlGe", "space_group": "I4_1md", "share_of_atoms": 0.071, "formation_energy_eV_per_atom": -0.715, "structure_is_by_analogy": true}], "energy_above_that_mixture_meV_per_atom": -44}, "structure": {"cell": {"a": 4.386, "c": 10.912}, "sites": [["Ac", "2a", 0, 0, 0], ["Pt", "2a", 0, 0, 0.349], ["Al", "4b", 0, 0.5, 0.2427], ["Ge", "2a", 0, 0, 0.5849]], "relaxed_in": "r²SCAN", "before_relaxation": {"source": "a guess, made by putting other elements into another crystal's structure, and relaxing or resizing it with learned potentials", "space_group": "I4mm", "cell": {"a": 4.385, "c": 10.916}, "sites": [["Ac", "2a", 0, 0, 0], ["Pt", "2a", 0, 0, 0.3548], ["Al", "4b", 0, 0.5, 0.2461], ["Ge", "2a", 0, 0, 0.5914]]}}, "notes_on_the_results": {"notes": ["The relaxed crystal is itself among the listed phases, one built by analogy with a form of LaPtAl₂Ge.", "No lower state came from starting with parallel spins."]}, "run_times": {"relaxation_and_ground_state": ["The learned potential PET-MAD, first guess at the structure, which DFT may not use (5 atoms): 21 s on 4 vCPUs (Intel Xeon).", "r²SCAN single point, 5 runs (5 atoms): from 10 s (288 k-points, light settings) to 46 s (864 k-points) on 4 vCPUs (Intel Xeon), summing to 2.5 min.", "r²SCAN relaxation (5 atoms, 400 k-points, 6 steps): 71 s on 4 vCPUs (Intel Xeon).", "r²SCAN single point with band energies (5 atoms, 512 k-points, bands at 184 k-points): 38 s on 4 vCPUs (Intel Xeon).", "r²SCAN single point with density of states (5 atoms, 243 k-points, 1,944-point k-mesh for the density of states): 44 s on 4 vCPUs (Intel Xeon).", "r²SCAN+SOC single point with density of states (5 atoms, 243 k-points, 1,944-point k-mesh for the density of states): 56 s on 16 vCPUs (Intel Xeon).", "Together these used 37 vCPU-minutes."]}}